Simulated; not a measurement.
{"material": "amorphous Si₂₉In₁₇Te₅₄", "family": "selector and phase-change alloys", "design": {"base": "Te", "second": "Si", "second_percent": 29, "third": "In", "third_percent": 17, "fourth": null, "fourth_percent": 0}, "nominal_atomic_percent": {"In": 17.0, "Si": 29.0, "Te": 54.0}, "method": "A learned potential (a NEP) cooled 6 melts of about 100 atoms (starting temperature 1200 K) at 0.7 K/ps, under 0.3 GPa, and another, PET-MAD, annealed them. r²SCAN+rVV10 then relaxed each glass's atoms and volume at 0 K. The melts were cooled under a load, which was chosen to bring six trial glasses near their measured densities. So fast a quench leaves more disorder than a real glass has, and the composition may really crystallise or unmix. The cells were relaxed in r²SCAN+rVV10 at one k-point, without spin, first by VASP and then more tightly by our DFT code, which moved a cell's atoms by up to 1.13 Å. The density, the neighbours, the spectrum and HSE06's levels are our DFT code's, of the cells as it left them. The moduli, the formation energy and any dielectric constant are VASP's, of the cells as VASP had left them. A cell counts as relaxed if no force is over 0.15 eV/Å. A learned potential proposes how the ions follow a strain or a field, and directions in which it slides are pinned. That can leave one cell's modulus a fifth too high. The moduli are Voigt's averages, an upper bound. Neighbours are counted within 0.4 Å of the sum of their covalent radii but not across four-membered rings, and their means are over the atoms. The mean bond length averages each kind of bond's median. The formation energy is from the elements' crystals and molecules, whose runs had their own cutoff and k-meshes, with no correction. The electrons' responses are plain r²SCAN's. The spectrum is our DFT code's, of independent electrons on a 2×2×2 mesh, with the empty bands raised by HSE06's shift. Tauc's line is fitted where α is 100,000 to 400,000 per cm. The index is at 1550 nm, from that spectrum alone. The index leaves out the defects' absorption, below the Tauc gap or under 0.25 eV in r²SCAN. From that cut up to the foot of the range of Tauc's fit, or to 0.2 eV above the cut if that is higher, ε₂ is capped by a curve of Tauc's form, (1 − cut/E)², which is scaled to meet the spectrum there, so that ε₂ falls to zero with no step. That shape is a choice. The index's standard error holds the cut and the cap still. A nearly gapless cell's index can be a fifth from the others'. In plain r²SCAN the mean gap of the cells is 0.52 eV at Γ, but 0.38 eV on the spectrum's mesh, so a gap at Γ can overstate a cell's band gap.", "check_against_measurements": {"summary": "Against measurements on chalcogenide films and glasses, this method's mean error, and its root-mean-square error in a change, were: density 3% low and 4% (32 cases, and 1 with no value); Young's modulus 14% low and 20% (32 cases); index 7% high and 11% (18 cases); dielectric constant κ 4% high and 24% (8 cases, and 2 with no value); Tauc gap 22% low and 29% (27 cases). Over amorphous materials of all sorts, they were 1% high and 2% for 50 bond lengths, and 1% high and 13% for 53 coordination numbers. Between like materials the Tauc gap did no better than predicting no change. There were too few cases to judge dielectric constant κ. No formation energy or thermal conductivity was compared. The check didn't have the cap on the spectrum, or our DFT code's relaxation, spectra and levels, so the errors with those are untested.", "properties": {"density": {"bar": "met", "least_change_taken_as_resolved": "10%"}, "Young's modulus": {"bar": "missed, with an error in a change of 20%, against a bar of 13% and 44% for predicting no change", "least_change_taken_as_resolved": "22%"}, "refractive index": {"bar": "missed, with an error in a change of 11%, against a bar of 3.5% and 22% for predicting no change", "least_change_taken_as_resolved": "13%"}, "mean bond length": {"bar": "missed, with an error in a change of 2.7% among films, against a bar of 2% and 22% for predicting no change", "least_change_taken_as_resolved": "4%"}, "mean coordination number": {"bar": "missed, with an error in a change of 13% (15% among films), against a bar of 10% and 69% for predicting no change", "least_change_taken_as_resolved": "17%"}}, "failed": {"Tauc gap, between like materials": "an error in a change of 29%, against a bar of 9% and 24% for predicting no change"}}, "density_g_per_cm3": {"mean": 4.82, "standard_error": 0.02, "cells": 6}, "youngs_modulus_gpa": null, "refractive_index": {"mean": 3.308, "standard_error": 0.026, "cells": 6}, "static_dielectric_constant": {"mean": 16.959, "standard_error": 0.678, "cells": 2}, "tauc_gap_ev": {"mean": 0.892, "standard_error": 0.027, "cells": 6}, "mean_coordination": {"mean": 2.933, "standard_error": 0.023, "cells": 6}, "mean_bond_length_angstrom": {"mean": 2.636, "standard_error": 0.005, "cells": 6}, "formation_energy_ev_per_atom": {"mean": -0.086, "standard_error": 0.004, "cells": 6}, "reuss_lower_bound_on_youngs_modulus_gpa": null, "neighbours": {"In": {"In": {"number": 0.255, "median_distance_angstrom": 2.883}, "Si": {"number": 0.059, "median_distance_angstrom": 2.634}, "Te": {"number": 2.922, "median_distance_angstrom": 2.884}}, "Si": {"In": {"number": 0.034, "median_distance_angstrom": 2.634}, "Si": {"number": 1.448, "median_distance_angstrom": 2.357}, "Te": {"number": 2.506, "median_distance_angstrom": 2.539}}, "Te": {"In": {"number": 0.92, "median_distance_angstrom": 2.884}, "Si": {"number": 1.346, "median_distance_angstrom": 2.539}}}, "spectrum": {"note": "Near and below the gap it includes the defect states that so fast a quench leaves. There one cell's transition can dominate, and so coarse a mesh can exaggerate it. Points that those lowest transitions dominate are left out.", "photon_energy_ev": [0.9, 1.4, 1.9, 2.4, 2.9, 3.4, 3.9], "epsilon_2": [1.792, 3.318, 5.475, 7.447, 9.337, 10.609, 11.647]}, "each_cells_hse06_gap_between_levels_at_gamma_ev": [0.64, 0.797, 0.708, 0.863, 0.928, 0.513], "hse06_shift_of_the_spectrum_ev": 0.307, "each_cells_refractive_index": [3.26, 3.343, 3.265, 3.302, 3.42, 3.257], "notes_on_the_results": {"why_null": "Values of youngs_modulus_gpa and reuss_lower_bound_on_youngs_modulus_gpa that aren't known to be sound are left out.", "remarks": ["Cell 1 gave no response to a field. As VASP had left it, its gap in r²SCAN is under 0.25 eV on the spectrum's finer mesh, which is too narrow for a finite field, and its response is left out.", "Cell 3 gave no response to a field. As VASP had left it, its gap in r²SCAN is under 0.25 eV, which is too narrow for a finite field.", "HSE06's highest filled and lowest empty levels at Γ may be a defect's.", "HSE06's shift is how much further apart it puts the six levels on each side of the gap, on average, than r²SCAN does.", "Tauc's line is fitted to the cells' mean r²SCAN spectrum of independent electrons, raised by HSE06's shift, where α is 100,000 to 400,000 cm⁻¹.", "The cells that have a spectrum have a mean density of 4.820 g/cm³.", "The index depends on the place and the shape of its cut. With a linear ramp from 0.2 eV below the cut to 0.2 eV above it, in place of the cap, it would be 3.461."]}, "run_times": ["melt and quench on a learned NEP in LAMMPS, and an anneal on PET-MAD-S 1.6, 6 runs (96 to 104 atoms): 919 to 1,033 s each on 4 vCPUs (AMD EPYC).", "r²SCAN+rVV10 relaxation in our DFT code, 6 runs (96 to 104 atoms): 88 to 243 s each on 8 vCPUs (AMD EPYC, Intel Xeon).", "r²SCAN optical spectrum and HSE06 levels in our DFT code, 6 runs (96 to 104 atoms): 85 to 370 s each on 16 vCPUs (AMD EPYC, Intel Xeon)."]}